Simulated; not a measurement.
{"formula": "NaErP2S6", "space_group": "P-1", "property": "large polarons", "method": {"name": "r²SCAN, by Fröhlich's model and Feynman's solution of it, from the band masses, the Born charges and the vibrations at Γ", "program": "our DFT code", "known_error": "In our tests on six simple semiconductors and halides, the electrons' coupling lay within 20% of the value that follows from measurements in five (listed by Devreese, arXiv:cond-mat/0004497) and was half of it in CuCl (whose measured phonon we took from memory), and holes, edges of d or f bands and compounds of Pb, Bi or Po weren't tested; none of those tests used our PAW files with 4f in the core."}, "notes": ["With 4f held in the core, the band edges are those of the other electrons, and the real crystal may have a 4f level between them.", "Masses are in electron masses, at the polar phonons' energy from each band edge, and α is the Fröhlich coupling. The model leaves out short-range forces, which can trap a carrier whatever its α.", "Here k is in the reciprocal vectors of the cell that is given.", "The remaining notes are on the crystal's structure and ground state.", "Er is calculated as trivalent, with its 4f electrons held in the core, so their moment and levels are left out. Its PAW file is pslibrary's, regenerated with an added f projector that was set by agreement with VASP.", "The gap in r²SCAN is usually too narrow, but the 4f levels that are left out, above all Pr's and Tb's, can really lie inside a wide gap, and make the real one narrower still."], "structure": {"cell": {"a": 6.901, "b": 7.11, "c": 9.154, "alpha": 86.94, "beta": 88.1, "gamma": 87.94}, "sites": [["Na", "2i", 0.032, 0.1039, 0.2235], ["Er", "2i", 0.4754, 0.6189, 0.2469], ["P", "2i", 0.1498, 0.5386, 0.5268], ["P", "2i", 0.4339, 0.8922, 0.9351], ["S", "2i", 0.1532, 0.5325, 0.7479], ["S", "2i", 0.1987, 0.7903, 0.4256], ["S", "2i", 0.2054, 0.7984, 0.0596], ["S", "2i", 0.3337, 0.3362, 0.4474], ["S", "2i", 0.3573, 0.3188, 0.0614], ["S", "2i", 0.3715, 0.0219, 0.7412]], "relaxed_in": "r²SCAN", "starting_structure": "a calculated one from the Materials Project"}, "values": {"electron_frohlich_coupling": 2.61, "electron_polaron_binding_meV": 65, "electron_polaron_mass_m_e": 1.8, "hole_frohlich_coupling": null, "hole_polaron_binding_meV": null, "hole_polaron_mass_m_e": null, "mean_longitudinal_polar_phonon_meV": 24}, "ground_state": {"method": "r²SCAN", "program": "our DFT code", "energy_above_hull_meV_per_atom": 0, "magnetic_order_without_4f_moments": "none"}, "notes_on_the_results": {"notes": ["ε∞ is 4.94 and ε₀ is 9.83, and 1/ε∞ − 1/ε₀, as a mean over directions, is 0.0993. The longitudinal polar modes that screen most lie between 9 and 75 meV. One mean stands for them only roughly.", "Electrons, at the zone-boundary point k = (0.5, 0, 0.5): the conductivity mass is 0.99, and α uses ⟨√m⟩² = 1.1. Summed over the polar modes, α is 2.61, and with a mean phonon of 24 meV the length √(ħ/2mω) is 12.1 Å. The polaron is bound by 64.8 meV, and its mass is 1.8. By direction and band, the masses run from about 0.57 to 1.7 or more, so one mass stands for them only roughly. Another valley at a point near k = (0.5, 0.5, 0), 0.08 eV further from the gap, is left out.", "Holes, at the zone-boundary point k = (0.5, 0.5, 0): the conductivity mass is 1.3, and α uses ⟨√m⟩² = 1.5. Summed over the polar modes, α is 3.02, and with a mean phonon of 24 meV the length √(ħ/2mω) is 10.1 Å. The polaron is bound by 77.1 meV, and its mass is 2.9. With the band's anisotropy, the coupling is taken to add to the polaron's mass as α = 3.58 would in a round band. By direction and band, the masses run from about 0.81 to 6.5 or more, so one mass stands for them only roughly. None of these numbers for the holes counts as a value, since in r²SCAN another valley at Γ, or a flat stretch of the band, lies within 0.05 eV of their edge, and the model leaves that out."]}, "run_times": {"this_property": ["Our DFT code, r²SCAN DFPT Γ-point phonons, permittivity and Born charges with their ground state (20 atoms, 24 k-points, 192-point k-mesh for the field's response in a reduced basis): 9.4 min on 16 vCPUs (AMD EPYC).", "Our DFT code, r²SCAN single point with band energies, 7 runs (20 atoms, 24 k-points): from 7 s (bands at 23 k-points) to 28 s (bands at 189 k-points) on 16 vCPUs, summing to 98 s.", "Our DFT code, r²SCAN single point with band energies (20 atoms, 24 k-points, bands at 1 k-point): 16 s on 4 vCPUs (Intel Xeon).", "Together these used 3.0 vCPU-hours."]}}